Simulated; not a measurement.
{"series": "on α-cristobalite SiO₂(101) with 4.9 single silanols per nm²: first ZnMe₂ binds at O–H and loses Me as CH₄; and in this step HY replaces the grafted group's Me with Y, releasing CH₄", "what_changes": "the molecule HY", "about": "These values are gathered from the members' own records, and the series may have further members that aren't given here. A pair of members is compared in the methods that have both. The methods disagree on it if two put it in opposite orders, each by more than any stated margin, and it's otherwise too close to tell if one is within that margin. Signs are counted likewise. A percentage is null where the mean size is within the margin. Agreement between methods doesn't show that they're right.", "quantities": [{"quantity": "the barrier from the lowest earlier minimum on the surface to the saddle, in eV", "methods_and_checks": ["Plane-wave PAW DFT on slabs in VASP 6.6.1, with no zero-point terms. A learned potential proposed the structures, r²SCAN+rVV10 converged them, and any other method is a single point on those. This sort of step missed our check against measurements. Against 4 measured apparent activation energies, of silanes with silica's OH and of water with Al–CH₃, with zero-point terms added, r²SCAN+rVV10 was off by 0.27 eV on average (31% of their mean size), and too low in 2. On the same structures the error was 0.26 eV (30%) in HSE06-D3(BJ), 0.28 eV (33%) in rev-vdW-DF2, 0.48 eV (56%) in RPBE. Of 5 differences over 0.3 eV between those cases, r²SCAN+rVV10 had the right sign in 3, and was off by 0.45 eV (55%) on average. One reference was measured in supercritical CO₂, and one is our slope through two measured rates. No barrier of a metal precursor, or on a nitride, was checked. As a rough test of energies, one molecule's ligand exchanges in r²SCAN+rVV10 released this share of a whole cycle's measured heat, which includes the film's condensation: 72% for Al₂O₃. These checks, and any counts of repeated searches, are from calculations in our DFT code, another code. On our DFT code's structures for 81 cases, VASP's barriers and energies differed from that code's by a mean 0.016 eV in r²SCAN+rVV10 (1.4% of their mean size), by 0.009 eV or less in HSE06-D3(BJ) and RPBE (under 1%), and by 0.031 eV in rev-vdW-DF2 (3%). In the 38 quickest of 64 cases that were repeated whole, r²SCAN+rVV10's values differed by a median 0.013 eV (1%). But three of those searches ended with another path or site, and had values up to fourfold, or 1.5 eV, apart. RPBE has no dispersion term, so can put a state that dispersion binds, as it does a large adsorbed molecule, far too high. The methods' agreement is therefore also counted without it. A value “on a cluster” is a hybrid's on the slab, corrected to the named method on a cluster that is cut from it, and so isn't independent of that hybrid's."], "members": [{"member": "H₂O", "r²SCAN+rVV10": 1.13, "CCSD(T) on a cluster": 1.23, "HSE06-D3(BJ)": 1.22, "rev-vdW-DF2": 1.21, "RPBE": 1.34, "ωB97M-V on a cluster": 1.29}, {"member": "NH₃", "r²SCAN+rVV10": 1.0, "CCSD(T) on a cluster": 1.13, "HSE06-D3(BJ)": 1.06, "rev-vdW-DF2": 1.0, "RPBE": 1.14, "ωB97M-V on a cluster": 1.17}], "agreement": {"margin": 0.03, "all methods but CCSD(T) on a cluster and RPBE and ωB97M-V on a cluster": {"on_each_member's_sign": {"agree": 2, "disagree": 0}, "on_each_pair's_order": {"agree": 1, "disagree": 0}}, "all methods": {"on_each_member's_sign": {"agree": 2, "disagree": 0}, "on_each_pair's_order": {"agree": 1, "disagree": 0}}, "HSE06-D3(BJ) against r²SCAN+rVV10": {"on_each_member's_sign": {"agree": 2, "disagree": 0}, "on_each_pair's_order": {"agree": 1, "disagree": 0}, "mean_difference": 0.075, "mean_absolute_difference_as_percent_of_the_mean_size": 7.0, "mean_absolute_difference_in_changes_between_members_as_percent_of_their_mean_size": 23.1}, "rev-vdW-DF2 against r²SCAN+rVV10": {"on_each_member's_sign": {"agree": 2, "disagree": 0}, "on_each_pair's_order": {"agree": 1, "disagree": 0}, "mean_difference": 0.04, "mean_absolute_difference_as_percent_of_the_mean_size": 3.8, "mean_absolute_difference_in_changes_between_members_as_percent_of_their_mean_size": 61.5}, "CCSD(T) on a cluster against r²SCAN+rVV10": {"on_each_member's_sign": {"agree": 2, "disagree": 0}, "on_each_pair's_order": {"agree": 1, "disagree": 0}, "mean_difference": 0.115, "mean_absolute_difference_as_percent_of_the_mean_size": 10.8, "mean_absolute_difference_in_changes_between_members_as_percent_of_their_mean_size": 23.1}, "RPBE against r²SCAN+rVV10": {"on_each_member's_sign": {"agree": 2, "disagree": 0}, "on_each_pair's_order": {"agree": 1, "disagree": 0}, "mean_difference": 0.175, "mean_absolute_difference_as_percent_of_the_mean_size": 16.4, "mean_absolute_difference_in_changes_between_members_as_percent_of_their_mean_size": 53.8}, "ωB97M-V on a cluster against r²SCAN+rVV10": {"on_each_member's_sign": {"agree": 2, "disagree": 0}, "on_each_pair's_order": {"agree": 1, "disagree": 0}, "mean_difference": 0.165, "mean_absolute_difference_as_percent_of_the_mean_size": 15.5, "mean_absolute_difference_in_changes_between_members_as_percent_of_their_mean_size": 7.7}}}, {"quantity": "the largest rise on the whole way from the reactants to the products, any desorption included, in eV", "methods_and_checks": ["Plane-wave PAW DFT on slabs in VASP 6.6.1, with no zero-point terms. A learned potential proposed the structures, r²SCAN+rVV10 converged them, and any other method is a single point on those. This sort of step missed our check against measurements. Against 4 measured apparent activation energies, of silanes with silica's OH and of water with Al–CH₃, with zero-point terms added, r²SCAN+rVV10 was off by 0.27 eV on average (31% of their mean size), and too low in 2. On the same structures the error was 0.26 eV (30%) in HSE06-D3(BJ), 0.28 eV (33%) in rev-vdW-DF2, 0.48 eV (56%) in RPBE. Of 5 differences over 0.3 eV between those cases, r²SCAN+rVV10 had the right sign in 3, and was off by 0.45 eV (55%) on average. One reference was measured in supercritical CO₂, and one is our slope through two measured rates. No barrier of a metal precursor, or on a nitride, was checked. As a rough test of energies, one molecule's ligand exchanges in r²SCAN+rVV10 released this share of a whole cycle's measured heat, which includes the film's condensation: 72% for Al₂O₃. These checks, and any counts of repeated searches, are from calculations in our DFT code, another code. On our DFT code's structures for 81 cases, VASP's barriers and energies differed from that code's by a mean 0.016 eV in r²SCAN+rVV10 (1.4% of their mean size), by 0.009 eV or less in HSE06-D3(BJ) and RPBE (under 1%), and by 0.031 eV in rev-vdW-DF2 (3%). In the 38 quickest of 64 cases that were repeated whole, r²SCAN+rVV10's values differed by a median 0.013 eV (1%). But three of those searches ended with another path or site, and had values up to fourfold, or 1.5 eV, apart. RPBE has no dispersion term, so can put a state that dispersion binds, as it does a large adsorbed molecule, far too high. The methods' agreement is therefore also counted without it. A value “on a cluster” is a hybrid's on the slab, corrected to the named method on a cluster that is cut from it, and so isn't independent of that hybrid's."], "members": [{"member": "H₂O", "r²SCAN+rVV10": 1.13, "CCSD(T) on a cluster": 1.23, "HSE06-D3(BJ)": 1.22, "rev-vdW-DF2": 1.21, "RPBE": 1.34, "ωB97M-V on a cluster": 1.29}, {"member": "NH₃", "r²SCAN+rVV10": 1.04, "CCSD(T) on a cluster": 1.13, "HSE06-D3(BJ)": 1.06, "rev-vdW-DF2": 1.0, "RPBE": 1.14, "ωB97M-V on a cluster": 1.17}], "agreement": {"margin": 0.03, "all methods but CCSD(T) on a cluster and RPBE and ωB97M-V on a cluster": {"on_each_member's_sign": {"agree": 2, "disagree": 0}, "on_each_pair's_order": {"agree": 1, "disagree": 0}}, "all methods": {"on_each_member's_sign": {"agree": 2, "disagree": 0}, "on_each_pair's_order": {"agree": 1, "disagree": 0}}, "HSE06-D3(BJ) against r²SCAN+rVV10": {"on_each_member's_sign": {"agree": 2, "disagree": 0}, "on_each_pair's_order": {"agree": 1, "disagree": 0}, "mean_difference": 0.055, "mean_absolute_difference_as_percent_of_the_mean_size": 5.1, "mean_absolute_difference_in_changes_between_members_as_percent_of_their_mean_size": 77.8}, "rev-vdW-DF2 against r²SCAN+rVV10": {"on_each_member's_sign": {"agree": 2, "disagree": 0}, "on_each_pair's_order": {"agree": 1, "disagree": 0}, "mean_difference": 0.02, "mean_absolute_difference_as_percent_of_the_mean_size": 5.5, "mean_absolute_difference_in_changes_between_members_as_percent_of_their_mean_size": 133.3}, "CCSD(T) on a cluster against r²SCAN+rVV10": {"on_each_member's_sign": {"agree": 2, "disagree": 0}, "on_each_pair's_order": {"agree": 1, "disagree": 0}, "mean_difference": 0.095, "mean_absolute_difference_as_percent_of_the_mean_size": 8.8, "mean_absolute_difference_in_changes_between_members_as_percent_of_their_mean_size": 11.1}, "RPBE against r²SCAN+rVV10": {"on_each_member's_sign": {"agree": 2, "disagree": 0}, "on_each_pair's_order": {"agree": 1, "disagree": 0}, "mean_difference": 0.155, "mean_absolute_difference_as_percent_of_the_mean_size": 14.3, "mean_absolute_difference_in_changes_between_members_as_percent_of_their_mean_size": 122.2}, "ωB97M-V on a cluster against r²SCAN+rVV10": {"on_each_member's_sign": {"agree": 2, "disagree": 0}, "on_each_pair's_order": {"agree": 1, "disagree": 0}, "mean_difference": 0.145, "mean_absolute_difference_as_percent_of_the_mean_size": 13.4, "mean_absolute_difference_in_changes_between_members_as_percent_of_their_mean_size": 33.3}}}, {"quantity": "the saddle's energy from the gas, in eV", "methods_and_checks": ["Plane-wave PAW DFT on slabs in VASP 6.6.1, with no zero-point terms. A learned potential proposed the structures, r²SCAN+rVV10 converged them, and any other method is a single point on those. This sort of step missed our check against measurements. Against 4 measured apparent activation energies, of silanes with silica's OH and of water with Al–CH₃, with zero-point terms added, r²SCAN+rVV10 was off by 0.27 eV on average (31% of their mean size), and too low in 2. On the same structures the error was 0.26 eV (30%) in HSE06-D3(BJ), 0.28 eV (33%) in rev-vdW-DF2, 0.48 eV (56%) in RPBE. Of 5 differences over 0.3 eV between those cases, r²SCAN+rVV10 had the right sign in 3, and was off by 0.45 eV (55%) on average. One reference was measured in supercritical CO₂, and one is our slope through two measured rates. No barrier of a metal precursor, or on a nitride, was checked. As a rough test of energies, one molecule's ligand exchanges in r²SCAN+rVV10 released this share of a whole cycle's measured heat, which includes the film's condensation: 72% for Al₂O₃. These checks, and any counts of repeated searches, are from calculations in our DFT code, another code. On our DFT code's structures for 81 cases, VASP's barriers and energies differed from that code's by a mean 0.016 eV in r²SCAN+rVV10 (1.4% of their mean size), by 0.009 eV or less in HSE06-D3(BJ) and RPBE (under 1%), and by 0.031 eV in rev-vdW-DF2 (3%). In the 38 quickest of 64 cases that were repeated whole, r²SCAN+rVV10's values differed by a median 0.013 eV (1%). But three of those searches ended with another path or site, and had values up to fourfold, or 1.5 eV, apart. RPBE has no dispersion term, so can put a state that dispersion binds, as it does a large adsorbed molecule, far too high. The methods' agreement is therefore also counted without it. A value “on a cluster” is a hybrid's on the slab, corrected to the named method on a cluster that is cut from it, and so isn't independent of that hybrid's."], "members": [{"member": "H₂O", "r²SCAN+rVV10": 0.29, "CCSD(T) on a cluster": 0.45, "HSE06-D3(BJ)": 0.43, "rev-vdW-DF2": 0.47, "RPBE": 0.99, "ωB97M-V on a cluster": 0.51}, {"member": "NH₃", "r²SCAN+rVV10": 0.03, "CCSD(T) on a cluster": 0.17, "HSE06-D3(BJ)": 0.14, "rev-vdW-DF2": 0.18, "RPBE": 0.74, "ωB97M-V on a cluster": 0.24}], "agreement": {"margin": 0.03, "all methods but CCSD(T) on a cluster and RPBE and ωB97M-V on a cluster": {"on_each_member's_sign": {"agree": 1, "disagree": 0, "too_close_to_tell": 1}, "on_each_pair's_order": {"agree": 1, "disagree": 0}}, "all methods": {"on_each_member's_sign": {"agree": 1, "disagree": 0, "too_close_to_tell": 1}, "on_each_pair's_order": {"agree": 1, "disagree": 0}}, "HSE06-D3(BJ) against r²SCAN+rVV10": {"on_each_member's_sign": {"agree": 1, "disagree": 0, "too_close_to_tell": 1}, "on_each_pair's_order": {"agree": 1, "disagree": 0}, "mean_difference": 0.125, "mean_absolute_difference_as_percent_of_the_mean_size": 78.1, "mean_absolute_difference_in_changes_between_members_as_percent_of_their_mean_size": 11.5}, "rev-vdW-DF2 against r²SCAN+rVV10": {"on_each_member's_sign": {"agree": 1, "disagree": 0, "too_close_to_tell": 1}, "on_each_pair's_order": {"agree": 1, "disagree": 0}, "mean_difference": 0.165, "mean_absolute_difference_as_percent_of_the_mean_size": 103.1, "mean_absolute_difference_in_changes_between_members_as_percent_of_their_mean_size": 11.5}, "CCSD(T) on a cluster against r²SCAN+rVV10": {"on_each_member's_sign": {"agree": 1, "disagree": 0, "too_close_to_tell": 1}, "on_each_pair's_order": {"agree": 1, "disagree": 0}, "mean_difference": 0.15, "mean_absolute_difference_as_percent_of_the_mean_size": 93.8, "mean_absolute_difference_in_changes_between_members_as_percent_of_their_mean_size": 7.7}, "RPBE against r²SCAN+rVV10": {"on_each_member's_sign": {"agree": 1, "disagree": 0, "too_close_to_tell": 1}, "on_each_pair's_order": {"agree": 1, "disagree": 0}, "mean_difference": 0.705, "mean_absolute_difference_as_percent_of_the_mean_size": 440.6, "mean_absolute_difference_in_changes_between_members_as_percent_of_their_mean_size": 3.8}, "ωB97M-V on a cluster against r²SCAN+rVV10": {"on_each_member's_sign": {"agree": 1, "disagree": 0, "too_close_to_tell": 1}, "on_each_pair's_order": {"agree": 1, "disagree": 0}, "mean_difference": 0.215, "mean_absolute_difference_as_percent_of_the_mean_size": 134.4, "mean_absolute_difference_in_changes_between_members_as_percent_of_their_mean_size": 3.8}}}, {"quantity": "the adsorption energy, in eV", "methods_and_checks": ["Plane-wave PAW DFT on slabs in VASP 6.6.1, with no zero-point terms. A learned potential proposed the structures, r²SCAN+rVV10 converged them, and any other method is a single point on those. This sort of step missed our check against measurements. Against 4 measured apparent activation energies, of silanes with silica's OH and of water with Al–CH₃, with zero-point terms added, r²SCAN+rVV10 was off by 0.27 eV on average (31% of their mean size), and too low in 2. On the same structures the error was 0.26 eV (30%) in HSE06-D3(BJ), 0.28 eV (33%) in rev-vdW-DF2, 0.48 eV (56%) in RPBE. Of 5 differences over 0.3 eV between those cases, r²SCAN+rVV10 had the right sign in 3, and was off by 0.45 eV (55%) on average. One reference was measured in supercritical CO₂, and one is our slope through two measured rates. No barrier of a metal precursor, or on a nitride, was checked. As a rough test of energies, one molecule's ligand exchanges in r²SCAN+rVV10 released this share of a whole cycle's measured heat, which includes the film's condensation: 72% for Al₂O₃. These checks, and any counts of repeated searches, are from calculations in our DFT code, another code. On our DFT code's structures for 81 cases, VASP's barriers and energies differed from that code's by a mean 0.016 eV in r²SCAN+rVV10 (1.4% of their mean size), by 0.009 eV or less in HSE06-D3(BJ) and RPBE (under 1%), and by 0.031 eV in rev-vdW-DF2 (3%). In the 38 quickest of 64 cases that were repeated whole, r²SCAN+rVV10's values differed by a median 0.013 eV (1%). But three of those searches ended with another path or site, and had values up to fourfold, or 1.5 eV, apart. RPBE has no dispersion term, so can put a state that dispersion binds, as it does a large adsorbed molecule, far too high. The methods' agreement is therefore also counted without it. A value “on a cluster” is a hybrid's on the slab, corrected to the named method on a cluster that is cut from it, and so isn't independent of that hybrid's."], "members": [{"member": "H₂O", "r²SCAN+rVV10": -0.84, "CCSD(T) on a cluster": -0.79, "HSE06-D3(BJ)": -0.78, "rev-vdW-DF2": -0.75, "RPBE": -0.35, "ωB97M-V on a cluster": -0.78}, {"member": "NH₃", "r²SCAN+rVV10": -0.97, "CCSD(T) on a cluster": -0.96, "HSE06-D3(BJ)": -0.92, "rev-vdW-DF2": -0.82, "RPBE": -0.4, "ωB97M-V on a cluster": -0.93}], "agreement": {"margin": 0.03, "all methods but CCSD(T) on a cluster and RPBE and ωB97M-V on a cluster": {"on_each_member's_sign": {"agree": 2, "disagree": 0}, "on_each_pair's_order": {"agree": 1, "disagree": 0}}, "all methods": {"on_each_member's_sign": {"agree": 2, "disagree": 0}, "on_each_pair's_order": {"agree": 1, "disagree": 0}}, "HSE06-D3(BJ) against r²SCAN+rVV10": {"on_each_member's_sign": {"agree": 2, "disagree": 0}, "on_each_pair's_order": {"agree": 1, "disagree": 0}, "mean_difference": 0.055, "mean_absolute_difference_as_percent_of_the_mean_size": 6.1, "mean_absolute_difference_in_changes_between_members_as_percent_of_their_mean_size": 7.7}, "rev-vdW-DF2 against r²SCAN+rVV10": {"on_each_member's_sign": {"agree": 2, "disagree": 0}, "on_each_pair's_order": {"agree": 1, "disagree": 0}, "mean_difference": 0.12, "mean_absolute_difference_as_percent_of_the_mean_size": 13.3, "mean_absolute_difference_in_changes_between_members_as_percent_of_their_mean_size": 46.2}, "CCSD(T) on a cluster against r²SCAN+rVV10": {"on_each_member's_sign": {"agree": 2, "disagree": 0}, "on_each_pair's_order": {"agree": 1, "disagree": 0}, "mean_difference": 0.03, "mean_absolute_difference_as_percent_of_the_mean_size": 3.3, "mean_absolute_difference_in_changes_between_members_as_percent_of_their_mean_size": 30.8}, "RPBE against r²SCAN+rVV10": {"on_each_member's_sign": {"agree": 2, "disagree": 0}, "on_each_pair's_order": {"agree": 1, "disagree": 0}, "mean_difference": 0.53, "mean_absolute_difference_as_percent_of_the_mean_size": 58.6, "mean_absolute_difference_in_changes_between_members_as_percent_of_their_mean_size": 61.5}, "ωB97M-V on a cluster against r²SCAN+rVV10": {"on_each_member's_sign": {"agree": 2, "disagree": 0}, "on_each_pair's_order": {"agree": 1, "disagree": 0}, "mean_difference": 0.05, "mean_absolute_difference_as_percent_of_the_mean_size": 5.5, "mean_absolute_difference_in_changes_between_members_as_percent_of_their_mean_size": 15.4}}}, {"quantity": "the reaction energy, in eV", "methods_and_checks": ["Plane-wave PAW DFT on slabs in VASP 6.6.1, with no zero-point terms. A learned potential proposed the structures, r²SCAN+rVV10 converged them, and any other method is a single point on those. This sort of step missed our check against measurements. Against 4 measured apparent activation energies, of silanes with silica's OH and of water with Al–CH₃, with zero-point terms added, r²SCAN+rVV10 was off by 0.27 eV on average (31% of their mean size), and too low in 2. On the same structures the error was 0.26 eV (30%) in HSE06-D3(BJ), 0.28 eV (33%) in rev-vdW-DF2, 0.48 eV (56%) in RPBE. Of 5 differences over 0.3 eV between those cases, r²SCAN+rVV10 had the right sign in 3, and was off by 0.45 eV (55%) on average. One reference was measured in supercritical CO₂, and one is our slope through two measured rates. No barrier of a metal precursor, or on a nitride, was checked. As a rough test of energies, one molecule's ligand exchanges in r²SCAN+rVV10 released this share of a whole cycle's measured heat, which includes the film's condensation: 72% for Al₂O₃. These checks, and any counts of repeated searches, are from calculations in our DFT code, another code. On our DFT code's structures for 81 cases, VASP's barriers and energies differed from that code's by a mean 0.016 eV in r²SCAN+rVV10 (1.4% of their mean size), by 0.009 eV or less in HSE06-D3(BJ) and RPBE (under 1%), and by 0.031 eV in rev-vdW-DF2 (3%). In the 38 quickest of 64 cases that were repeated whole, r²SCAN+rVV10's values differed by a median 0.013 eV (1%). But three of those searches ended with another path or site, and had values up to fourfold, or 1.5 eV, apart. RPBE has no dispersion term, so can put a state that dispersion binds, as it does a large adsorbed molecule, far too high. The methods' agreement is therefore also counted without it. A value “on a cluster” is a hybrid's on the slab, corrected to the named method on a cluster that is cut from it, and so isn't independent of that hybrid's."], "members": [{"member": "H₂O", "r²SCAN+rVV10": -0.93, "HSE06-D3(BJ)": -0.83, "rev-vdW-DF2": -0.79, "RPBE": -0.63}, {"member": "NH₃", "r²SCAN+rVV10": -0.64, "HSE06-D3(BJ)": -0.55, "rev-vdW-DF2": -0.55, "RPBE": -0.33}], "agreement": {"margin": 0.03, "all methods but RPBE": {"on_each_member's_sign": {"agree": 2, "disagree": 0}, "on_each_pair's_order": {"agree": 1, "disagree": 0}}, "all methods": {"on_each_member's_sign": {"agree": 2, "disagree": 0}, "on_each_pair's_order": {"agree": 1, "disagree": 0}}, "HSE06-D3(BJ) against r²SCAN+rVV10": {"on_each_member's_sign": {"agree": 2, "disagree": 0}, "on_each_pair's_order": {"agree": 1, "disagree": 0}, "mean_difference": 0.095, "mean_absolute_difference_as_percent_of_the_mean_size": 12.1, "mean_absolute_difference_in_changes_between_members_as_percent_of_their_mean_size": 3.4}, "rev-vdW-DF2 against r²SCAN+rVV10": {"on_each_member's_sign": {"agree": 2, "disagree": 0}, "on_each_pair's_order": {"agree": 1, "disagree": 0}, "mean_difference": 0.115, "mean_absolute_difference_as_percent_of_the_mean_size": 14.6, "mean_absolute_difference_in_changes_between_members_as_percent_of_their_mean_size": 17.2}, "RPBE against r²SCAN+rVV10": {"on_each_member's_sign": {"agree": 2, "disagree": 0}, "on_each_pair's_order": {"agree": 1, "disagree": 0}, "mean_difference": 0.305, "mean_absolute_difference_as_percent_of_the_mean_size": 38.9, "mean_absolute_difference_in_changes_between_members_as_percent_of_their_mean_size": 3.4}}}]}